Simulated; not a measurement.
{"formula": "Na3LiBr4", "space_group": "Cmmm", "property": "refractive index and optical absorption", "method": {"name": "r²SCAN+rVV10 by independent particles, moved to HSE06's gap, without excitons, local fields, phonons or spin–orbit coupling", "program": "dft", "known_error": "In our tests on 54 crystals with direct gaps over 1.2 eV, it missed the refractive index measured below the gap by 3% on average, while Abbe numbers were about a quarter too high, and absorption near the edge was often only half the measured."}, "notes": ["The onsets rest on HSE06's gap, which is too narrow in such halides, and leave out excitons, which lower a real edge and so take back part of that error. In our tests on five, that gap lay from 1.5 eV under the measured edge of absorption to 0.3 above it.", "The remaining notes are on the crystal's structure and ground state.", "The gap of a halide in r²SCAN+rVV10 is typically 25 to 35% too narrow, by our tests."], "caution": "Some of these results are doubtful; see the notes after them.", "structure": {"cell": {"a": 8.208, "b": 11.585, "c": 4.092}, "sites": [["Na", "2a", 0, 0, 0], ["Na", "4f", 0.25, 0.25, 0.5], ["Li", "2b", 0.5, 0, 0], ["Br", "4h", 0.2621, 0, 0.5], ["Br", "4i", 0, 0.2567, 0]], "relaxed_in": "r²SCAN+rVV10", "starting_structure": "a calculated one from the Alexandria database"}, "values": {"refractive_index_at_long_wavelengths": 1.72, "electronic_permittivity": 2.96, "refractive_index_at_589_nm": 1.75, "birefringence_at_long_wavelengths": 0.001, "birefringence_at_589_nm": 0.001, "abbe_number": 37, "onset_of_direct_absorption_at_1_per_μm_eV": 5.62, "onset_above_band_gap_eV": 0.01, "onset_of_direct_absorption_at_10_per_μm_eV": 6.33, "direct_absorption_at_589_nm_per_μm": 0, "efficiency_of_an_ideal_solar_cell_0.5_μm_thick_by_direct_absorption_percent": 0.0}, "ground_state": {"method": "r²SCAN+rVV10", "program": "dft", "energy_above_hull_meV_per_atom": 11, "magnetic_order": "none"}, "notes_on_the_results": {"notes": ["Every transition is moved up by 0.48 eV, which makes the least direct gap 5.61 eV, as in HSE06. That is also its band gap.", "The transition across r²SCAN+rVV10's least direct gap, at Γ, is allowed: its Kane energy 2|p|²/m is 10.96 eV, as a mean over polarisations. That is summed over the 3 transitions within about 0.03 eV of the lowest.", "The polarisations' onsets lie close together: their spread, from where one reaches 1 per μm to where all do, is 0.01 eV.", "Up to 13 eV, the mean ε₂, smoothed by 0.1 eV, has peaks of 7.0 at 8.9 eV and 6.1 at 10.5 eV.", "Spin–orbit coupling, which is left out, narrows the least direct gap by 0.19 eV, and may move the onsets by as much."]}, "run_times": {"this_property": ["HSE06 single point with band energies (8 atoms, 45 k-points, bands at 5 k-points): 9 s on 16 vCPUs (Intel Xeon).", "r²SCAN+rVV10 single point with independent-particle optics (8 atoms, 96 k-points, 24-point k-mesh for the optics, 66 bands, k·p interpolation between the k-points): 51 s on 4 vCPUs (Intel Xeon).", "r²SCAN+rVV10 single point with independent-particle optics (8 atoms, 96 k-points, 1 k-point for the optics, 21 empty bands): 17 s on 4 vCPUs (Intel Xeon).", "Together these used 6.9 vCPU-minutes."]}}